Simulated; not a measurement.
{"material": "ZrB₁₂ on CdSe(0001)", "family": "metallic compounds on III–V and II–VI semiconductors", "design": {"semiconductor": "CdSe", "face": "(0001)", "contact": "ZrB12"}, "name": "ZrB₁₂ on CdSe(0001)", "semiconductor": "CdSe", "semiconductor_face": "(0001)", "contact": "ZrB12", "contact_structure": "relaxed from COD 8100741", "contact_space_group": "Fm-3m", "spin": "none, so any magnetic order is left out", "terminating_element": null, "segregated_element": null, "method": "Periodic cells of alternating semiconductor and contact, each with two interfaces and its own orientation of the contact, which takes the strain. The learned potential PET-MAD chose each cell's endings and arrangement. Our DFT code then relaxed all but the semiconductor's middle in r²SCAN (PAW, 480 eV). A barrier joins r²SCAN's Fermi level to the bulk's HSE06 band edges through the electrostatic potential in that middle, with spin–orbit coupling in the valence edge. It is the named face's, and the interface energy is the mean of that face's and the opposite one's. The interface energy is against the bulk semiconductor and the strained contact, whose strain energy is the learned potential's, at the chemical potentials given, which are in the middle of any range that is left free, and against the pure element for any added atoms. That with no reservoir has each cell at the potentials that favour it least, of those that the two crystals allow. A relaxation has settled once its forces are under 0.12 eV/Å and the next step promises under 0.03 eV, or once they are under 0.35 eV/Å and two steps have gained under 0.03 eV.", "check_against_measurements": {"summary": "This method failed its comparison with measurements on such contacts. Against 47 published barriers of cleanly laid contacts on III–V crystals, nearly all pure metals and two on an antimony-covered face, it was 0.30 eV off (root mean square), and 0.19 eV too low on average. The difference between two contacts on one crystal was 0.22 eV off, which is worse than the 0.17 eV of predicting none, though the difference between two semiconductors under one metal did beat that. These compounds, the ordered alloys and interface energies are unchecked. So these values are this method's, and aren't known to be a real contact's.", "properties": {}}, "notes": ["with one cell, the barrier is that of the arrangement found, and another search could give a different one", "on this polar face the barrier is rough, as the potential's slope in the semiconductor's middle is followed in a straight line to the face", "every interface is clean and at 0 K; the search lets the outer 3 to 4 Å of each crystal mix, which for a reactive metal can take up most or all of the contact, as that may be only 11 Å thick", "the search is short and can miss the lowest arrangement, and the barriers have no image lowering or band bending", "the k-mesh is shifted to leave out the zone's centre, so states at a band's very edge aren't sampled; a negative barrier means that the Fermi level lies in the band, and its size is rough", "VASP supplied the band edges' small steps from the k-mesh to the true extrema, and the spin–orbit shift", "the search could add or remove outer atoms, so the element that meets the contact needn't be the one that usually ends this face", "the comparison with measurements above has no II–VI crystal; in a separate one, electron barriers on ZnS, ZnTe and CdTe were nearly 0.4 eV too low"], "caution": "Some of these results are doubtful; see the notes after them.", "electron_barrier_eV": -0.34, "hole_barrier_eV": 1.75, "hse06_band_gap_eV": 1.41, "interface_energy_J_per_m2": 1.31, "interface_energy_with_no_reservoir_J_per_m2": 2.19, "values_are": "means over the cells", "cells_without_a_result": 0, "barrier_standard_error_eV": 0.14, "barrier_standard_error_is": "from the 0.14 eV by which such a contact's cells usually scatter", "chemical_potentials_against_the_elements_eV": {"Cd": -0.76, "Se": -0.76, "Zr": -1.48, "B": -0.12}, "cells": [{"contact_face": "(100)", "contact_strains_percent": [1.8, -2.0], "area_angstrom2": 81.8, "formula": "B126Cd34Se41Zr13", "electron_barrier_eV": -0.34, "hole_barrier_eV": 1.75, "interface_energy_J_per_m2": 1.31, "rough_electron_barrier_at_the_opposite_face_eV": 0.05, "depth_of_the_deepest_atom_whose_bonding_differs_from_the_bulks_angstrom": 4.0, "k_mesh": [4, 4, 1], "largest_force_eV_per_angstrom": 0.099, "relaxation_settled": true, "thickest_mixed_layer_angstrom": 0.0, "contact_atoms": 139, "contact_atoms_over_3.6_angstrom_from_the_semiconductors": 91, "structure_from_the_learned_potential": {"lattice_angstrom": [[0.0, 7.528, 0.0], [-10.865, -3.764, 0.0], [5.138, -1.562, 40.678]], "species": ["B", "B", "B", "B", "B", "B", "B", "B", "B", "B", "B", "B", "Zr", "Zr", "Zr", "B", "B", "B", "B", "B", "B", "B", "B", "B", "B", "B", "B", "B", "B", "B", "B", "B", "B", "B", "Se", "Se", "Se", "Se", "Se", "Se", "Cd", "Cd", "Cd", "Cd", "Se", "Se", "Se", "Se", "Se", "Cd", "Cd", "Cd", "Cd", "Cd", "Se", "Se", "Se", "Se", "Se", "Cd", "Cd", "Cd", "Cd", "Cd", "Se", "Se", "Se", "Se", "Se", "Cd", "Cd", "Cd", "Cd", "Cd", "Se", "Se", "Se", "Se", "Se", "Cd", "Cd", "Cd", "Cd", "Cd", "Se", "Se", "Se", "Se", "Se", "Cd", "Cd", "Cd", "Cd", "Cd", "Se", "Se", "Se", "Se", "Se", "Cd", "Cd", "Cd", "Cd", "Cd", "Se", "Se", "Se", "Se", "Se", "Zr", "B", "B", "B", "B", "B", "B", "B", "B", "B", "B", "B", "Zr", "Zr", "Zr", "B", "B", "B", "B", "B", "B", "B", "B", "B", "B", "B", "B", "B", "B", "B", "B", "B", "B", "B", "B", "B", "B", "B", "B", "B", "B", "B", "B", "B", "B", "B", "B", "B", "Zr", "Zr", "Zr", "B", "B", "B", "B", "B", "B", "B", "B", "B", "B", "B", "B", "B", "B", "B", "B", "B", "B", "B", "B", "B", "B", "B", "B", "B", "B", "B", "B", "B", "B", "B", "B", "B", "B", "B", "B", "Zr", "Zr", "Zr", "B", "B", "B", "B", "B", "B", "B", "B", "B", "B", "B", "B", "B", "B", "B"], "cartesian_positions_angstrom": [[-2.651, 5.052, -17.286], [-3.843, -1.171, -17.245], [-7.394, 2.513, -17.151], [-1.418, 6.296, -17.159], [-2.633, 0.08, -17.205], [-10.02, -2.558, -17.109], [-6.2, 1.233, -17.096], [-9.949, 0.017, -16.959], [-0.367, 2.495, -17.05], [-5.041, 2.598, -16.992], [-8.674, -1.311, -16.809], [-6.304, 3.938, -16.759], [-6.128, -1.043, -16.141], [-2.688, 2.531, -16.164], [-9.962, 2.404, -16.081], [-8.556, 0.156, -15.795], [-3.608, 5.256, -15.874], [-7.414, 1.398, -15.81], [-4.817, 4.044, -15.79], [-1.734, 5.084, -15.819], [-3.66, -0.09, -15.813], [-0.453, 3.715, -15.755], [-1.638, -0.077, -15.784], [-5.054, 1.245, -15.73], [-0.294, 1.152, -15.722], [-7.631, 3.243, -15.609], [-9.259, -2.715, -15.601], [-8.582, -1.304, -14.856], [-6.267, 3.94, -14.834], [-2.632, 6.316, -14.782], [-9.888, 0.052, -14.71], [-4.882, 2.737, -14.69], [-10.394, -1.63, -14.477], [-6.489, 2.078, -14.472], [-6.854, -1.898, -13.68], [-3.298, 2.409, -13.468], [-10.154, 1.537, -13.325], [-2.901, 6.181, -12.782], [-10.575, -1.823, -12.48], [-6.727, 1.744, -12.487], [-1.58, 3.926, -12.005], [-4.554, 0.514, -11.831], [-8.561, 0.038, -11.677], [-0.844, -0.237, -11.668], [-2.16, 3.734, -9.416], [-4.341, 0.056, -9.253], [0.001, 7.407, -9.219], [-6.493, 3.814, -9.549], [-8.688, -0.023, -9.123], [-10.93, -1.317, -8.412], [-6.467, -1.385, -8.407], [-8.465, 2.575, -8.412], [-2.216, 6.198, -8.385], [-4.48, 2.612, -8.42], [-10.865, -1.255, -5.757], [-6.519, -1.255, -5.757], [-8.692, 2.509, -5.757], [-2.173, 6.273, -5.757], [-4.346, 2.509, -5.757], [-8.692, 0.0, -4.877], [-4.346, 0.0, -4.877], [-6.519, 3.764, -4.877], [0.0, 0.0, -4.877], [-2.173, 3.764, -4.877], [-8.692, 0.0, -2.212], [-4.346, 0.0, -2.212], [-6.519, 3.764, -2.212], [0.0, 0.0, -2.212], [-2.173, 3.764, -2.212], [-10.865, -1.255, -1.332], [-6.519, -1.255, -1.332], [-8.692, 2.509, -1.332], [-2.173, 6.273, -1.332], [-4.346, 2.509, -1.332], [-10.865, -1.255, 1.332], [-6.519, -1.255, 1.332], [-8.692, 2.509, 1.332], [-2.173, 6.273, 1.332], [-4.346, 2.509, 1.332], [-8.692, 0.0, 2.212], [-4.346, 0.0, 2.212], [-6.519, 3.764, 2.212], [0.0, 0.0, 2.212], [-2.173, 3.764, 2.212], [-8.692, 0.0, 4.877], [-4.346, 0.0, 4.877], [-6.519, 3.764, 4.877], [0.0, 0.0, 4.877], [-2.173, 3.764, 4.877], [-10.865, -1.255, 5.757], [-6.519, -1.255, 5.757], [-8.692, 2.509, 5.757], [-2.173, 6.273, 5.757], [-4.346, 2.509, 5.757], [-11.011, -1.123, 8.408], [-6.643, -1.226, 8.404], [-8.643, 2.74, 8.548], [-2.082, 5.938, 8.387], [-4.273, 2.341, 8.445], [-8.834, 0.18, 8.82], [-6.265, 3.826, 9.316], [-4.247, -0.257, 8.877], [-0.165, 0.079, 9.137], [-2.337, 3.522, 10.004], [-1.58, 1.056, 11.271], [-4.466, 4.98, 11.21], [-6.257, 0.946, 11.97], [-10.754, 0.912, 12.005], [-8.419, -2.834, 12.187], [-3.706, -0.114, 12.401], [-10.669, -0.374, 13.591], [-10.709, 2.236, 13.585], [-6.163, -0.417, 13.582], [-6.168, 2.262, 13.59], [-3.57, 2.117, 13.63], [-7.34, -1.664, 13.708], [-7.319, 3.514, 13.716], [-9.563, 3.502, 13.724], [-9.53, -1.632, 13.731], [-2.45, -1.428, 13.758], [-2.515, 3.283, 13.915], [-4.748, 4.62, 13.937], [-1.161, 0.954, 13.983], [-8.44, 0.941, 14.043], [-4.819, -0.397, 14.721], [-1.09, 3.373, 14.798], [-3.6, 0.869, 14.763], [-1.13, 6.026, 14.814], [-4.845, 2.233, 14.807], [-2.394, 4.727, 14.813], [-10.747, 0.938, 14.893], [-6.128, 0.927, 14.864], [-7.181, -2.84, 14.991], [-9.672, -2.833, 15.0], [-8.434, 3.425, 15.031], [-8.426, -1.574, 15.041], [-4.795, -1.561, 16.026], [-1.184, 2.228, 16.099], [-2.427, 0.919, 16.073], [-1.175, -0.361, 16.104], [-4.804, 3.407, 16.081], [-3.535, 4.688, 16.11], [-8.428, -0.344, 16.199], [-8.429, 2.21, 16.202], [-6.02, 4.69, 16.177], [-9.666, 0.934, 16.193], [-7.205, 0.933, 16.166], [-10.83, -2.831, 16.199], [-5.964, -1.512, 17.368], [-2.437, 2.18, 17.358], [-9.677, 2.18, 17.449], [-5.972, 3.385, 17.394], [-2.429, -0.328, 17.358], [-9.672, -0.318, 17.45], [-3.603, -1.542, 17.353], [-10.85, -1.526, 17.406], [-7.148, 2.18, 17.42], [-8.43, -2.84, 17.373], [-4.804, 0.904, 17.011], [-1.168, 4.713, 17.439], [-3.598, 3.405, 17.372], [-10.848, -4.137, 17.409], [-7.155, -0.314, 17.423], [-3.56, 4.7, 18.626], [-10.834, -2.836, 18.618], [-7.169, 0.939, 18.697], [-6.041, 4.708, 18.598], [-2.424, 0.924, 18.648], [-9.624, 0.934, 18.728], [-4.789, -1.564, 18.67], [-1.208, 2.207, 18.66], [-8.401, 2.215, 18.678], [-4.788, 3.453, 18.695], [-1.209, -0.356, 18.661], [-8.403, -0.337, 18.698], [-4.777, -0.356, 19.846], [-1.198, 3.445, 19.812], [-8.415, 3.421, 19.852], [-4.759, 2.255, 19.882], [-1.2, 5.957, 19.842], [-8.439, -1.503, 19.91], [-5.981, 0.948, 19.886], [-2.42, 4.695, 19.864], [-9.627, -2.822, 19.792], [-3.572, 0.932, 19.874], [-10.795, 0.921, 19.943], [-7.223, -2.807, 19.8], [-5.998, 2.235, 21.111], [-2.445, 5.926, 21.152], [-9.774, -1.639, 21.096], [-5.958, -0.356, 21.125], [-2.319, 3.418, 21.181], [-9.685, 3.502, 21.093], [-3.499, 2.206, 21.123], [-10.842, 2.267, 21.088], [-7.123, -1.576, 21.079], [-8.322, 1.064, 21.169], [-4.833, 4.718, 20.967], [-1.192, 0.819, 20.945], [-3.586, -0.361, 21.136], [-10.983, -0.443, 21.164], [-7.153, 3.475, 21.084], [-3.509, 0.94, 22.372], [-10.772, 0.964, 22.278], [-7.188, -2.792, 22.336], [-5.968, 0.95, 22.35], [-2.43, 4.713, 22.499], [-9.645, -2.797, 22.396], [-4.752, 2.232, 22.366], [-1.161, 6.002, 22.368], [-8.43, -1.504, 22.247], [-4.767, -0.346, 22.452], [-1.184, 3.517, 22.566], [-8.409, 3.473, 22.318]]}, "structure_relaxed_in_r2scan": {"lattice_angstrom": [[0.0, 7.528, 0.0], [-10.865, -3.764, 0.0], [5.124, -1.65, 40.694]], "species": ["B", "B", "B", "B", "B", "B", "B", "B", "B", "B", "B", "B", "Zr", "Zr", "Zr", "B", "B", "B", "B", "B", "B", "B", "B", "B", "B", "B", "B", "B", "B", "B", "B", "B", "B", "B", "Se", "Se", "Se", "Se", "Se", "Se", "Cd", "Cd", "Cd", "Cd", "Se", "Se", "Se", "Se", "Se", "Cd", "Cd", "Cd", "Cd", "Cd", "Se", "Se", "Se", "Se", "Se", "Cd", "Cd", "Cd", "Cd", "Cd", "Se", "Se", "Se", "Se", "Se", "Cd", "Cd", "Cd", "Cd", "Cd", "Se", "Se", "Se", "Se", "Se", "Cd", "Cd", "Cd", "Cd", "Cd", "Se", "Se", "Se", "Se", "Se", "Cd", "Cd", "Cd", "Cd", "Cd", "Se", "Se", "Se", "Se", "Se", "Cd", "Cd", "Cd", "Cd", "Cd", "Se", "Se", "Se", "Se", "Se", "Zr", "B", "B", "B", "B", "B", "B", "B", "B", "B", "B", "B", "Zr", "Zr", "Zr", "B", "B", "B", "B", "B", "B", "B", "B", "B", "B", "B", "B", "B", "B", "B", "B", "B", "B", "B", "B", "B", "B", "B", "B", "B", "B", "B", "B", "B", "B", "B", "B", "B", "Zr", "Zr", "Zr", "B", "B", "B", "B", "B", "B", "B", "B", "B", "B", "B", "B", "B", "B", "B", "B", "B", "B", "B", "B", "B", "B", "B", "B", "B", "B", "B", "B", "B", "B", "B", "B", "B", "B", "B", "B", "Zr", "Zr", "Zr", "B", "B", "B", "B", "B", "B", "B", "B", "B", "B", "B", "B", "B", "B", "B"], "cartesian_positions_angstrom": [[-2.678, 5.067, -17.295], [-3.877, -1.147, -17.263], [-7.457, 2.538, -17.172], [-1.425, 6.314, -17.21], [-2.637, 0.108, -17.217], [-10.016, -2.559, -17.127], [-6.242, 1.27, -17.12], [-9.962, 0.023, -17.076], [-0.369, 2.504, -17.055], [-5.044, 2.606, -17.039], [-8.682, -1.28, -16.848], [-6.32, 3.943, -16.795], [-6.143, -1.022, -16.146], [-2.696, 2.505, -16.151], [-10.031, 2.389, -16.116], [-8.62, 0.176, -15.839], [-3.642, 5.308, -15.881], [-7.472, 1.426, -15.837], [-4.833, 4.069, -15.815], [-1.709, 5.133, -15.864], [-3.718, -0.08, -15.858], [-0.441, 3.829, -15.822], [-1.601, -0.092, -15.812], [-5.02, 1.258, -15.794], [-0.275, 1.116, -15.745], [-7.671, 3.302, -15.636], [-9.209, -2.726, -15.63], [-8.621, -1.286, -14.865], [-6.296, 3.961, -14.859], [-2.649, 6.348, -14.81], [-9.917, 0.008, -14.669], [-4.912, 2.761, -14.692], [-10.359, -1.688, -14.47], [-6.529, 2.112, -14.492], [-6.886, -1.874, -13.698], [-3.36, 2.435, -13.43], [-10.217, 1.492, -13.272], [-2.934, 6.196, -12.798], [-10.568, -1.91, -12.475], [-6.796, 1.705, -12.515], [-1.561, 3.913, -12.085], [-4.582, 0.542, -11.856], [-8.607, -0.036, -11.697], [-0.85, -0.3, -11.652], [-2.143, 3.733, -9.448], [-4.328, 0.05, -9.272], [0.004, 7.413, -9.19], [-6.475, 3.806, -9.524], [-8.669, -0.031, -9.118], [-10.921, -1.302, -8.423], [-6.45, -1.38, -8.414], [-8.476, 2.568, -8.427], [-2.21, 6.183, -8.396], [-4.436, 2.602, -8.437], [-10.865, -1.255, -5.757], [-6.519, -1.255, -5.757], [-8.692, 2.509, -5.757], [-2.173, 6.273, -5.757], [-4.346, 2.509, -5.757], [-8.692, 0.0, -4.877], [-4.346, 0.0, -4.877], [-6.519, 3.764, -4.877], [0.0, 0.0, -4.877], [-2.173, 3.764, -4.877], [-8.692, 0.0, -2.212], [-4.346, 0.0, -2.212], [-6.519, 3.764, -2.212], [0.0, 0.0, -2.212], [-2.173, 3.764, -2.212], [-10.865, -1.255, -1.332], [-6.519, -1.255, -1.332], [-8.692, 2.509, -1.332], [-2.173, 6.273, -1.332], [-4.346, 2.509, -1.332], [-10.865, -1.255, 1.332], [-6.519, -1.255, 1.332], [-8.692, 2.509, 1.332], [-2.173, 6.273, 1.332], [-4.346, 2.509, 1.332], [-8.692, 0.0, 2.212], [-4.346, 0.0, 2.212], [-6.519, 3.764, 2.212], [0.0, 0.0, 2.212], [-2.173, 3.764, 2.212], [-8.692, 0.0, 4.877], [-4.346, 0.0, 4.877], [-6.519, 3.764, 4.877], [0.0, 0.0, 4.877], [-2.173, 3.764, 4.877], [-10.865, -1.255, 5.757], [-6.519, -1.255, 5.757], [-8.692, 2.509, 5.757], [-2.173, 6.273, 5.757], [-4.346, 2.509, 5.757], [-10.943, -1.135, 8.412], [-6.6, -1.178, 8.397], [-8.63, 2.758, 8.546], [-2.065, 5.972, 8.36], [-4.257, 2.376, 8.418], [-8.788, 0.194, 8.868], [-6.248, 3.864, 9.322], [-4.202, -0.202, 9.003], [-0.154, 0.073, 9.202], [-2.263, 3.584, 9.939], [-1.698, 1.018, 11.24], [-4.447, 4.966, 11.181], [-6.322, 0.879, 11.969], [-10.807, 0.852, 11.984], [-8.454, -2.905, 12.179], [-3.81, -0.149, 12.476], [-10.701, -0.442, 13.606], [-10.716, 2.17, 13.601], [-6.193, -0.506, 13.626], [-6.183, 2.192, 13.62], [-3.584, 2.051, 13.66], [-7.393, -1.714, 13.741], [-7.328, 3.441, 13.747], [-9.57, 3.41, 13.749], [-9.525, -1.668, 13.759], [-2.554, -1.427, 13.879], [-2.566, 3.244, 13.947], [-4.786, 4.573, 13.932], [-1.18, 0.89, 13.962], [-8.473, 0.886, 14.03], [-4.846, -0.463, 14.754], [-1.125, 3.301, 14.819], [-3.609, 0.794, 14.813], [-1.147, 5.965, 14.825], [-4.865, 2.167, 14.838], [-2.437, 4.663, 14.846], [-10.762, 0.87, 14.894], [-6.166, 0.864, 14.88], [-7.201, -2.908, 15.0], [-9.71, -2.9, 14.986], [-8.452, 3.35, 15.042], [-8.453, -1.649, 15.074], [-4.824, -1.623, 16.048], [-1.19, 2.16, 16.128], [-2.436, 0.852, 16.094], [-1.194, -0.437, 16.134], [-4.832, 3.33, 16.1], [-3.576, 4.627, 16.134], [-8.455, -0.413, 16.214], [-8.455, 2.147, 16.215], [-6.038, 4.623, 16.191], [-9.685, 0.866, 16.204], [-7.234, 0.867, 16.185], [-10.846, -2.901, 16.208], [-5.995, -1.585, 17.38], [-2.449, 2.115, 17.365], [-9.698, 2.113, 17.46], [-6.013, 3.324, 17.402], [-2.451, -0.397, 17.373], [-9.694, -0.391, 17.46], [-3.618, -1.604, 17.358], [-10.855, -1.602, 17.416], [-7.19, 2.124, 17.436], [-8.466, -2.929, 17.375], [-4.817, 0.868, 17.162], [-1.21, 4.638, 17.343], [-3.606, 3.342, 17.371], [-10.866, -4.198, 17.424], [-7.19, -0.386, 17.434], [-3.603, 4.633, 18.637], [-10.87, -2.9, 18.637], [-7.219, 0.873, 18.702], [-6.028, 4.637, 18.612], [-2.433, 0.864, 18.658], [-9.634, 0.861, 18.739], [-4.807, -1.612, 18.66], [-1.229, 2.149, 18.664], [-8.434, 2.162, 18.691], [-4.804, 3.352, 18.67], [-1.232, -0.42, 18.68], [-8.43, -0.423, 18.7], [-4.801, -0.412, 19.829], [-1.222, 3.386, 19.801], [-8.439, 3.382, 19.84], [-4.784, 2.162, 19.848], [-1.219, 5.88, 19.828], [-8.454, -1.612, 19.876], [-6.021, 0.878, 19.876], [-2.444, 4.628, 19.842], [-9.687, -2.891, 19.823], [-3.585, 0.868, 19.867], [-10.814, 0.856, 19.935], [-7.213, -2.882, 19.802], [-6.021, 2.17, 21.094], [-2.467, 5.85, 21.138], [-9.761, -1.665, 21.092], [-6.01, -0.425, 21.094], [-2.363, 3.362, 21.177], [-9.702, 3.404, 21.091], [-3.544, 2.161, 21.113], [-10.866, 2.187, 21.086], [-7.15, -1.651, 21.074], [-8.384, 0.962, 21.211], [-4.885, 4.66, 21.166], [-1.166, 0.78, 21.063], [-3.598, -0.429, 21.107], [-10.982, -0.484, 21.148], [-7.17, 3.416, 21.081], [-3.555, 0.87, 22.335], [-10.821, 0.895, 22.281], [-7.212, -2.865, 22.347], [-5.996, 0.872, 22.31], [-2.446, 4.644, 22.486], [-9.683, -2.868, 22.376], [-4.783, 2.163, 22.349], [-1.201, 5.945, 22.358], [-8.451, -1.579, 22.255], [-4.798, -0.44, 22.39], [-1.216, 3.406, 22.534], [-8.432, 3.4, 22.304]]}}], "notes_on_the_results": {"notes": ["in cell 1 the two interfaces together are rich in the semiconductor's anions, as the search could choose among a face's endings and add atoms; a real contact with fewer to draw on could have another barrier", "at electron barriers under 0.16 eV the Fermi level is inside r²SCAN's own conduction band, whose electrons may hold the barrier up", "the search could add or remove atoms at the chemical potentials given, as if from a reservoir, and the interface energy includes what that gained; had the two crystals been their only source, with pure elements left over, the same cells would give 2.19 J/m², or less if those elements reacted in turn", "the calculated gap is 0.2 to 0.4 eV narrower than the measured one"]}, "run_times": ["structure search with the learned potential PET-MAD, 2 runs (182 to 214 atoms): 915 to 1,754 s each on 16 vCPUs (AMD EPYC, Intel Xeon).", "r²SCAN relaxation in our DFT code (214 atoms): 974 s on 16 vCPUs (AMD EPYC).", "r²SCAN single point in our DFT code (214 atoms): 845 s on 60 vCPUs (Intel Xeon)."]}